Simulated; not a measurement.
{"formula": "U3Ni5Al19", "space_group": "Cmcm", "property": "Bader charges", "method": {"name": "r²SCAN, with Bader's analysis of the density", "program": "our DFT code", "known_error": "In our tests on over 100 crystals, our DFT code's and VASP's mean charges of an element differed by 0.01 e in the median, and by about 0.3 e at most, in perchlorates, where our DFT code's match a calculation with all the electrons."}, "notes": ["Sites are numbered by element in the order of the structure's list, and are given only where an element's atoms differ by 0.05 e or more.", "A Bader charge is not an oxidation state: in a salt it's usually smaller, and in an alloy it also counts how the atoms share the space.", "Our own script averages the atoms' charges, and gives any maximum of the density on a bond between two like atoms of a non-metal or metalloid to those atoms.", "Electrons between the atoms, as in an electride, count as an atom's unless the density has a maximum there.", "The values leave out spin–orbit coupling.", "The remaining notes are on the crystal's structure and ground state.", "A partly filled 5f shell has several states in r²SCAN, and a calculation can end in one that is up to 0.1 eV per atom above the lowest, with another gap and another ranking of the magnetic orders. In our tests, r²SCAN's volumes for metals with moments on uranium ran from 4% too small to 7% too large.", "DFT can miss strong correlation in the 5f bands of uranium, so the real states at the Fermi level may be quite different.", "r²SCAN can give a metal moments that are too large, or that the real one lacks, and can choose the wrong order."], "caution": "The crystal's structure or ground state is in some doubt; see the notes after the results.", "structure": {"cell": {"a": 4.06, "b": 15.94, "c": 26.925}, "sites": [["U", "4c", 0, 0.1137, 0.25], ["U", "8f", 0, 0.3307, 0.1356], ["Ni", "4c", 0, 0.4531, 0.25], ["Ni", "8f", 0, 0.1598, 0.5418], ["Ni", "8f", 0, 0.4474, 0.5829], ["Al", "4c", 0, 0.3054, 0.25], ["Al", "8f", 0, 0.0366, 0.6002], ["Al", "8f", 0, 0.0788, 0.7013], ["Al", "8f", 0, 0.0953, 0.0375], ["Al", "8f", 0, 0.1284, 0.1348], ["Al", "8f", 0, 0.2652, 0.0287], ["Al", "8f", 0, 0.2786, 0.6927], ["Al", "8f", 0, 0.2929, 0.5882], ["Al", "8f", 0, 0.4317, 0.0301], ["Al", "8f", 0, 0.4671, 0.673]], "relaxed_in": "r²SCAN", "starting_structure": "a calculated one from the Materials Project"}, "values": {"mean_charges_e": {"U": 0.96, "Ni": -3.65, "Al": 0.81}, "charges_of_unlike_sites_e": {"Ni1": -3.45, "Ni2": -3.89, "Ni3": -3.51, "Al1": 0.29, "Al2": 1.06, "Al3": 0.65, "Al4": 1.39, "Al5": 0.32, "Al6": 1.42, "Al7": -0.2, "Al8": 0.7, "Al9": 1.4, "Al10": 0.81}, "mean_basin_volumes_Å3": {"U": 22.8, "Ni": 27.2, "Al": 12.2}}, "ground_state": {"method": "r²SCAN", "program": "our DFT code", "energy_above_hull_meV_per_atom": 0, "magnetic_order": "antiferromagnetic"}, "notes_on_the_results": {"notes": ["The remaining notes are on the crystal's structure and ground state.", "The ground state's moments on uranium are the spins alone, without the orbital moments that spin–orbit coupling brings. The real moments on uranium, and their order, may be quite different, and in many such metals they vanish."]}, "run_times": {"this_property": ["Our DFT code, r²SCAN single point with Bader charges (108 atoms, 48 k-points, spin-polarised): 33 min on 16 vCPUs (AMD EPYC)."]}}